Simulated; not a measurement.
{"formula": "Ba3CaGe2", "space_group": "Ibam", "property": "elastic stiffness", "method": {"name": "r²SCAN, from the stresses under strains of about 1% with the atoms relaxed, at 0 K", "program": "dft", "known_error": "In our tests of r²SCAN on semiconductors and insulators without moments, the bulk modulus was typically 6% from the measured one (167 crystals), and the shear modulus 4%, mostly too high (57)."}, "notes": ["The constants are the independent ones, in Voigt's notation, with x along a and y in the plane of a and b.", "The first three moduli are a polycrystal's, as Hill's means of Reuss's and Voigt's bounds, and they give the sound speeds and the Debye temperature. The hydrostatic bulk modulus is a single crystal's, in the limit of zero pressure. The minimum conductivity is Cahill's estimate of what vibrations alone would carry in the same solid fully disordered, at high temperature, and isn't the crystal's.", "An elastically stable crystal can still have unstable vibrations."], "caution": "The crystal's structure or ground state is in some doubt; see the notes after the results.", "values": {"bulk_modulus_GPa": 21.7, "shear_modulus_GPa": 12.9, "young_modulus_GPa": 32.2, "poisson_ratio": 0.25, "elastically_stable": true, "elastic_constants_GPa": {"C11": 29.2, "C12": 18.7, "C13": 6.8, "C22": 48.4, "C23": 19.5, "C33": 41.1, "C44": 8.8, "C55": 19.8, "C66": 15.1}, "density_g_per_cm3": 4.36, "hydrostatic_bulk_modulus_GPa": 20.3, "bulk_modulus_bounds_GPa": [20.3, 23.2], "shear_modulus_bounds_GPa": [12.1, 13.7], "universal_anisotropy_index": 0.79, "bulk_over_shear_modulus": 1.69, "young_moduli_along_x_y_z_GPa": [22.0, 30.6, 33.2], "linear_compressibilities_along_x_y_z_per_TPa": [28.5, 2.14, 18.6], "longitudinal_sound_speed_km_per_s": 2.99, "transverse_sound_speed_km_per_s": 1.72, "mean_sound_speed_km_per_s": 1.91, "debye_temperature_K": 169, "minimum_lattice_thermal_conductivity_W_per_m_K": 0.32}, "structure": {"cell": {"a": 7.748, "b": 16.053, "c": 7.319}, "sites": [["Ba", "4a", 0, 0, 0.25], ["Ba", "8j", 0.2017, 0.3126, 0], ["Ca", "4b", 0.5, 0, 0.25], ["Ge", "8j", 0.2223, 0.6128, 0]], "relaxed_in": "r²SCAN", "starting_structure": "a calculated one from the Alexandria database"}, "ground_state": {"method": "r²SCAN", "program": "dft", "energy_above_hull_meV_per_atom": 43, "magnetic_order": "none"}, "notes_on_the_results": {"notes": ["The remaining notes are on the crystal's structure and ground state.", "In r²SCAN, a gap as narrow as this crystal's is often half the real one, or less."]}, "run_times": {"this_property": ["r²SCAN relaxation in a fixed cell for the elastic constants, 7 runs (12 atoms, 10×10×10 k-mesh): from 62 s (1 step) to 5.2 min (5 steps) on 16 vCPUs (AMD EPYC), summing to 29 min.", "r²SCAN single point for the elastic constants (12 atoms, 10×10×10 k-mesh): 38 s on 16 vCPUs (AMD EPYC).", "Together these used 7.9 vCPU-hours."]}}